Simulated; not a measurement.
{"formula": "WO(P2O7)", "space_group": "Pnma", "property": "relaxed structure and formation energy", "method": {"name": "r²SCAN", "program": "dft", "known_error": "On oxides and halides in our tests, it missed measured formation enthalpies by 0.07 eV per atom and volumes by 1% on average. Its competing phases and elements may have used any of our builds. Put on one zero, their energies agreed within 0.13 meV per atom in nine of ten, but about one magnetic run in fifty ended in another state."}, "notes": ["DFT took every step of the relaxation. No distortion of lower symmetry was looked for, except any that an order of spins or orbitals brings, so the crystal may be unstable against one.", "The values with spin–orbit coupling rest on a further run, with no atom moved. All the others leave it out.", "The hull is built from a list of measured and predicted phases of these elements, in the same method. Most of those were relaxed by a learned potential and then loosely by DFT, which in a few left the potential's cell as it was.", "In our tests the cohesive energies of 22 transition metals missed by 0.4 eV per atom on average, and a compound carries its elements' errors in proportion.", "A label such as P1 counts that element's sites, in the structure's order.", "The formation energy is relative to bcc W, black P (measured enthalpies usually start from red P or else from white P, which lies higher) and O₂ molecules.", "The gap in r²SCAN is typically 20 to 30% too narrow, by our tests."], "caution": "Some of these results are doubtful; see the notes after them.", "structure": {"cell": {"a": 10.396, "b": 5.197, "c": 11.496}, "sites": [["W", "4c", 0.1812, 0.25, 0.1384], ["P", "4c", 0.0341, 0.25, 0.8526], ["P", "4c", 0.1244, 0.25, 0.6147], ["O", "4c", 0.1012, 0.25, 0.9669], ["O", "4c", 0.1403, 0.25, 0.755], ["O", "4c", 0.2384, 0.25, 0.2755], ["O", "4c", 0.4918, 0.25, 0.9239], ["O", "8d", 0.0482, 0.5103, 0.1677], ["O", "8d", 0.2102, 0.0154, 0.5797]], "relaxed_in": "r²SCAN", "before_relaxation": {"source": "a calculated one from the Alexandria database", "space_group": "P2_12_12_1", "cell": {"a": 5.257, "b": 11.122, "c": 11.309}, "sites": [["W", "4a", 0.2459, 0.0994, 0.1592], ["P", "4a", 0.2419, 0.4035, 0.0379], ["P", "4a", 0.2475, 0.3617, 0.6553], ["O", "4a", 0.003, 0.9347, 0.5304], ["O", "4a", 0.0118, 0.6633, 0.2344], ["O", "4a", 0.0209, 0.3383, 0.7438], ["O", "4a", 0.0257, 0.5674, 0.46], ["O", "4a", 0.2357, 0.3028, 0.5404], ["O", "4a", 0.2441, 0.2769, 0.0843], ["O", "4a", 0.2469, 0.5095, 0.6487], ["O", "4a", 0.2477, 0.9552, 0.2154]]}}, "values": {"formation_energy_eV_per_atom": -2.24, "energy_above_hull_meV_per_atom": 23, "cohesive_energy_eV_per_atom": 5.65, "band_gap_eV": 2.47, "gap_is_direct": true, "least_direct_gap_eV": 2.47, "density_g_per_cm3": 4.0, "volume_Å3_per_atom": 14.12, "magnetic_order": "none", "formation_energy_with_spin_orbit_eV_per_atom": -2.234, "band_gap_with_spin_orbit_eV": 2.45, "least_direct_gap_with_spin_orbit_eV": 2.45, "dimensions_of_bonding": 3, "is_polar": false, "nearest_neighbours_Å": {"P–O": 1.45, "W–O": 1.68}, "neighbours": {"W": "6 O (1 at 1.68 and 5 at 1.91 to 2.14 Å) [WO₆ octahedron, uneven bonds, angles 83 to 97°]", "P1 and P2": "4 O at 1.45 to 1.62 Å", "O1 and O5": "1 P at 1.49 to 1.53 Å and 1 W at 1.96 to 2.14 Å (P–O–W 158 to 175°)", "O2": "2 P at 1.57 and 1.62 Å (130° apart)", "O3": "1 W at 1.68 Å", "O4": "1 P at 1.45 Å", "O6": "1 P at 1.56 Å and 1 W at 1.91 Å (P–O–W 144°)"}, "lowest_mixture_of_other_formulas": [{"formula": "W2O3(PO4)2", "space_group": "Pnma", "share_of_atoms": 0.682, "formation_energy_eV_per_atom": -2.312, "structure_is_from": "the Materials Project"}, {"formula": "P2O5", "space_group": "Pnma", "share_of_atoms": 0.318, "formation_energy_eV_per_atom": -2.118, "structure_is_from": "the Materials Project"}], "energy_above_that_mixture_meV_per_atom": 11, "lower_form_from_a_second_start": {"space_group": "Pnma", "cell": {"a": 10.75, "b": 5.201, "c": 9.893}, "sites": [["W", "4c", 0.1947, 0.25, 0.1257], ["P", "4c", 0.0037, 0.25, 0.8233], ["P", "4c", 0.1283, 0.25, 0.5437], ["O", "4c", 0.0778, 0.25, 0.9505], ["O", "4c", 0.0969, 0.25, 0.7018], ["O", "4c", 0.2847, 0.25, 0.2654], ["O", "4c", 0.525, 0.25, 1.0508], ["O", "8d", 0.0784, 0.5118, 0.1919], ["O", "8d", 0.2185, 0.0152, 0.532]]}}, "notes_on_the_results": {"notes": ["The crystal's relaxation began in space group P2_12_12_1 with 44 atoms in the primitive cell, and ended within 0.03 Å of the higher symmetry of space group Pnma.", "Through its 6 O, W shares corners with 5 P. Through its 4 O, P1 shares corners with 3 W and 1 P (P–O–P 130°). Through its 4 O, P2 shares corners with 2 W and 1 P (P–O–P 130°).", "Started from a learned potential's guess instead, DFT relaxes the crystal into another form, with space group Pnma and 12.57 Å³ per atom, which is 8 meV per atom lower.", "Neighbours in that form: W has 6 O (1 at 1.69 and 5 at 1.91 to 2.14 Å) [WO₆ octahedron, uneven bonds, angles 84 to 97°]. P1 and P2 have 4 O at 1.45 to 1.60 Å. O1 and O5 have 1 P at 1.49 to 1.53 Å and 1 W at 1.96 to 2.14 Å (P–O–W 154 to 176°). O2 has 2 P at 1.56 and 1.60 Å (152° apart). O3 has 1 W at 1.69 Å. O4 has 1 P at 1.45 Å. O6 has 1 P at 1.56 Å and 1 W at 1.91 Å (P–O–W 146°).", "The other values and the later notes are of the crystal, and not of that form.", "The crystal lies 23 meV per atom above another structure of this formula, one from the Materials Project in space group C2/m. That structure has a formation energy of −2.263 eV per atom and 12.9 Å³ per atom, and is listed with 22 atoms in its primitive cell. On its own mesh of k-points, that structure's gap is 2.5 eV in r²SCAN. The Materials Project or the COD lists a sample in that space group.", "No moments survive from a start with parallel spins.", "The band gap is direct, at Γ. The valence bands are as high at the zone-boundary point k = (0.5, 0, 0.5), to within 0.01 eV. Here k is in the reciprocal axes of the conventional cell."]}, "run_times": {"relaxation_and_ground_state": ["The learned potential PET-MAD, first guess at the structure, which DFT may not use (44 atoms): 35 s on 4 vCPUs (AMD EPYC).", "r²SCAN single point, 2 runs (44 atoms, spin-polarised): 13 s (24 k-points) and 13 s (12 k-points) on 16 vCPUs (AMD EPYC).", "r²SCAN single point (44 atoms, 12 k-points): 22 s on 4 vCPUs (AMD EPYC).", "r²SCAN relaxation, 6 runs (44 atoms): from 7 s (12 k-points, 2 steps) to 29 s (8 k-points, 12 steps) on 16 vCPUs (AMD EPYC), summing to 2.0 min.", "r²SCAN single point with band energies, 2 runs (44 atoms, 16 k-points): 16 s (bands at 22 k-points) and 26 s (bands at 52 k-points) on 16 vCPUs (AMD EPYC).", "r²SCAN+SOC single point with band energies (44 atoms, 12 k-points, bands at 10 k-points): 36 s on 16 vCPUs (AMD EPYC).", "Together these used 64 vCPU-minutes."]}}